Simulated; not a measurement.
{"formula": "Hf3Pd2PtGa3", "space_group": "P-6", "property": "plasma frequency and Fermi velocity", "method": {"name": "r²SCAN", "program": "The DFT code and BoltzTraP2 26.3.1", "known_error": "In our tests on 28 metals, its plasma frequencies missed the measured ones by 13% in the median and were mostly too high, most of all in the magnets Fe and FeSn, at 1.7 and 2.6 times the measured."}, "notes": ["BoltzTraP2 interpolated the bands from 560 irreducible k-points. The sums over the Fermi surface are at 300 K, without spin–orbit coupling. The plasma frequency is Drude's, unscreened. All electrons are taken to have one mean free path λ, which isn't calculated. Correlations that make electrons heavier are left out."], "structure": {"cell": {"a": 7.145, "c": 6.956}, "sites": [["Hf", "3j", 0.0223, 0.4104, 0], ["Hf", "3k", 0.4142, 0.0274, 0.5], ["Pd", "1a", 0, 0, 0], ["Pd", "1b", 0, 0, 0.5], ["Pd", "2h", "1/3", "2/3", 0.2842], ["Pt", "2i", "2/3", "1/3", 0.2158], ["Ga", "6l", 0.004, 0.7348, 0.2501]], "relaxed_in": "r²SCAN", "starting_structure": "a calculated one from the Materials Project"}, "values": {"plasma_frequency_eV": 1.69, "rms_fermi_velocity_1e5_m_per_s": 2.18, "resistivity_times_mean_free_path_1e-16_ohm_m2": 42.7, "lowest_plasma_frequency_eV": 1.13, "highest_plasma_frequency_eV": 2.46, "resistivity_times_mean_free_path_along_best_axis_1e-16_ohm_m2": 23.6, "resistivity_times_mean_free_path_along_worst_axis_1e-16_ohm_m2": 72.0}, "ground_state": {"method": "r²SCAN", "program": "dft", "energy_above_hull_meV_per_atom": 0, "magnetic_order": "none"}, "notes_on_the_results": {"notes": ["The plasma frequency is 1.13 eV in the ab plane and 2.46 along c, with a root mean square of 1.69. On their own k-mesh, these sums have 0.39 states per eV and atom at the Fermi level.", "The resistivity times λ is 72.0 × 10⁻¹⁶ Ω m² in the ab plane and 23.6 along c, with a harmonic mean of 42.7."]}, "run_times": {"this_property": ["r²SCAN single point with band energies, 7 runs (18 atoms, 6×6×6 k-mesh): from 18 s (bands at 36 k-points) to 2.8 min (bands at 560 k-points) on 16 vCPUs, summing to 8.9 min.", "BoltzTraP2, band interpolation and Boltzmann transport, 4 runs (18 atoms, 6 bands): from 3 s (36 irreducible k-points) to 5 s (560 irreducible k-points) on 4 vCPUs (AMD EPYC), summing to 16 s.", "Together these used 2.4 vCPU-hours."]}}